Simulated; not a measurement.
{"formula": "Sc2GeBr2", "space_group": "R-3m", "property": "refractive index and optical absorption", "method": {"name": "r²SCAN+rVV10 by independent particles, moved to HSE06's gap, without excitons, local fields, phonons or spin–orbit coupling", "program": "dft", "known_error": "In our tests on 54 crystals with direct gaps over 1.2 eV, it missed the refractive index measured below the gap by 3% on average, while Abbe numbers were about a quarter too high, and absorption near the edge was often only half the measured."}, "notes": ["Local fields would lower the index and the absorption most for light polarised perpendicular to its layers. In our tests on four layered semiconductors, that index less the one within the layers was 0.2 to 0.6 too high, so a large birefringence may be half the real one, and a small one many times too small or of the wrong sign.", "Coordinates of k are in the reciprocal axes of the conventional cell."], "caution": "Some of these results are doubtful; see the notes after them.", "values": {"refractive_index_at_long_wavelengths": 3.51, "electronic_permittivity": 12.5, "refractive_index_at_589_nm": 2.1, "refractive_index_at_589_nm_by_polarisation": {"across c": 1.33, "along c": 3.63}, "birefringence_at_long_wavelengths": 0.986, "birefringence_at_589_nm": 2.304, "abbe_number": null, "onset_of_direct_absorption_at_1_per_μm_eV": 1.06, "onset_above_band_gap_eV": 0.74, "onset_of_direct_absorption_at_10_per_μm_eV": 1.08, "direct_absorption_at_589_nm_per_μm": 25, "efficiency_of_an_ideal_solar_cell_0.5_μm_thick_by_direct_absorption_percent": 3.6}, "structure": {"cell": {"a": 3.855, "c": 28.653}, "sites": [["Sc", "6c", 0, 0, 0.3861], ["Ge", "3a", 0, 0, 0], ["Br", "6c", 0, 0, 0.222]], "relaxed_in": "r²SCAN+rVV10", "starting_structure": "a calculated one, made by putting other elements into a structure from the Materials Project or the Crystallography Open Database and relaxing it with the learned potential PET-OMat"}, "ground_state": {"method": "r²SCAN+rVV10", "program": "dft", "energy_above_hull_meV_per_atom": 0, "magnetic_order": "none"}, "notes_on_the_results": {"notes": ["Every transition is moved up by 0.32 eV, which makes the least direct gap 1.06 eV, as in HSE06. The band gap in HSE06 is 0.32 eV, and without phonons nothing is absorbed between the two.", "The transition across r²SCAN+rVV10's least direct gap, at the zone-boundary point k = (0.5, 0, 0.5), is allowed: its Kane energy 2|p|²/m is 1.41 eV, as a mean over polarisations (2.1 across c and 0.00 along c).", "Some polarisation reaches 1 per μm at 1.06 eV, and at 1.63 eV all of them do, a spread of 0.57 eV. By axis, it is first reached at 1.06 eV across c and 1.63 eV along c.", "Up to 8 eV, the mean ε₂, smoothed by 0.1 eV, has peaks of 17 at 1.2 eV, 7.9 at 4.0 eV and 6.4 at 5.9 eV.", "Light of 589 nm lies above the direct gap, so the index there is the real part of a complex one, which we haven't tested and which can change fast with the wavelength. The mean index rises by 0.4362 from 656 to 486 nm, for an Abbe number of 2.5, which doesn't count, since the crystal absorbs at or near those wavelengths.", "The mean indices, the absorption, its onsets and the efficiency are from n and k averaged over the three principal polarisations, whose permittivities are the eigenvalues of the complex tensor. The electronic permittivity is the mean of those eigenvalues in the static limit, and so needn't be the mean index squared. At 589 nm the three polarisations have indices of 1.33, 1.33 and 3.63, and coefficients 4πk/λ of 30, 30 and 14 per μm. Where the polarisations differ much, a real film or powder can be far from their mean, depending on its grains' size and orientation. Strong transitions at lower photon energies push at least one polarisation's ε₁ near or below zero there. Local fields and those transitions' lifetimes would move and weaken that resonance, so the values at this wavelength are only rough.", "Sunlight (AM1.5G) offers 68.6 mA/cm² above the band gap of 0.32 eV, of which a film 500 nm thick on a mirror, with no reflection at its front, absorbs 45.2 by direct transitions. With only the radiative loss of a perfect absorber with that gap, a film's efficiency would be 3.6%. With so indirect a gap a real film also absorbs with a phonon's help, as silicon does, and could be far more efficient.", "Spin–orbit coupling, which is left out, narrows the band gap by 0.07 eV, but hardly changes the least direct one.", "The onsets share the error of HSE06's gap. In our tests on 27 semiconductors to which it gave under 1 eV, HSE06 missed the measured gap by 0.2 eV on average.", "The remaining notes are on the crystal's structure and ground state.", "In r²SCAN+rVV10, a gap as narrow as this crystal's is often half the real one, or less."]}, "run_times": {"this_property": ["HSE06 single point with band energies (5 atoms, 121 k-points, bands at 3 k-points): 9 s on 16 vCPUs (AMD EPYC).", "r²SCAN+rVV10 single point with independent-particle optics (5 atoms, 578 k-points, 289-point k-mesh for the optics, 59 bands, k·p interpolation between the k-points): 14 s on 4 vCPUs (AMD EPYC).", "r²SCAN+rVV10 single point with independent-particle optics (5 atoms, 578 k-points, 1 k-point for the optics, 19 empty bands): 15 s on 4 vCPUs (AMD EPYC).", "Together these used 4.3 vCPU-minutes."]}}